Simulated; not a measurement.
{"material": "amorphous MgAl₂O₄", "defect": "F in place of O", "method": "These results are calculated by density functional theory, in the hybrid HSE06 unless a key names another functional. The film is modelled by 6 periodic cells, with no surface, which were chosen from 8 for a low energy and a wide gap. First the learned potential PET-MAD-S 1.6 quenched them from the melt at about 60 K/ps, with springs to keep hot anions from pairing. r²SCAN then aged each by keeping whichever of over 100 local disturbances lowered it, and r²SCAN+rVV10 relaxed it to zero stress. Plain r²SCAN then relaxed its atoms once more. Each site is a random O atom of a cell. The film only relaxes about the defect, and isn't melted or annealed with it, so an impurity that was there during growth may be bonded otherwise. Our plane-wave PAW DFT code relaxed each charge at fixed volume and spin, first in r²SCAN (500 eV) from distorted starts and from the neighbouring charges' structures, and then in HSE06 (450 eV) from the best of those, at the k-point (¼, ¼, ¼), with Γ too for the band edges. Spin–orbit coupling and zero-point motion are left out. Charged cells have Kumagai and Oba's correction, and vertical levels that of Gake et al., both in our own code, with the film's dielectric constants from perturbation theory in r²SCAN, at Γ in one to three of its cells.", "known_error": "In our tests, mostly on vacancies, H and main-group guests in oxides and nitrides, a site's thermodynamic level in HSE06 moved by 0.05 eV in VASP at the same structures (root mean square), by 0.2 in a cell four times as large, and by 0.2 with 60% more starts, which moved a mean of six sites by 0.1. Most hardly moved, and a few by 1 eV or more. Those starts moved HSE06's vertical levels by 0.4 eV, and formation energies in both HSE06 and r²SCAN by 0.2, apart from two sites in Si₃N₄. Where we compared them, HSE06's gaps of such cells lay from about 1.5 eV under measured ones (SiO₂ and AlN) to about 1 over (Nb₂O₅), so whether a level near an edge is in a real film's gap isn't settled.", "check_against_measurements": "In HSE06, eleven vertical levels in amorphous oxides were 0.9 eV from measured absorption, photoemission and detrapping energies (root mean square), which misses our bar of 0.6, though an absorption also has the attraction that these leave out. The error in a change was 1.2 eV, against 2.1 for predicting none. HSE06's thermodynamic levels in two silicate glasses failed against redox potentials in melts: under 80% of pairs were in order, and changes were worse than predicting none. A melt compensates each charge and these cells don't, and the errors follow the defect's charge, by about 1 eV for each unit.", "definitions": "A level is the Fermi level at which two relaxed charges are equal in energy, whatever barrier lies between them. A vertical level keeps the atoms of its first charge, and has no attraction between electron and hole. Each method's edges are its own highest filled and lowest empty levels of the same cell with nothing added. They can be tail states, and they and the film's own traps can lie on the miscoordinated atoms that a fast quench leaves. U is the level at which a charge gains an electron less that at which it loses one. It is given only at sites where every carrier is on or beside the defect, so its mean needn't be the difference of the mean levels. A carrier counts as spread if under about half of it lies in a sphere of 15 atoms' volume. So small a cell can't hold a shallow, hydrogen-like state. A state with no unpaired electron is spin-restricted. Each method has its own state of each charge, which is the lowest that it found, except that one with a spread carrier has to be 0.7 eV lower to count, and one with a carrier trapped elsewhere 0.5 eV. Charges that weren't tried can be lower, as the film itself can trap further carriers. A bond is any contact within 0.45 Å of the covalent radii's sum that no third atom bridges at over 80°. Formation energies have the Fermi level at the method's own valence edge, and exchange atoms with F₂ molecules and O₂ molecules. They leave out what the glass itself gained, where undoing the defect shows a gain. An atom's spin or share is that in its Voronoi cell.", "charges_tried": ["+1", "0", "−1"], "site": "4 of 6", "place_angstrom": [5.8, 6.38, 2.85], "bonds_of_the_O_that_was_there_in_r2scan": "Al at 1.80, Al at 1.81, Al at 2.00, Mg at 2.25 Å", "the_host_cells_atoms_by_number_of_bonds_in_r2scan": {"Al": {"4": 17, "5": 12, "6": 1}, "Mg": {"4": 2, "5": 10, "6": 3}, "O": {"3": 31, "4": 28, "5": 1}}, "structure_before_relaxing_made_from_the_r2scan_host": {"lattice_angstrom": [[10.444, 0.222, -0.094], [0.224, 10.214, -0.147], [-0.093, -0.145, 10.696]], "positions_angstrom": {"Al1": [1.56, 7.45, 5.1], "Al2": [9.04, 6.85, 1.68], "Al3": [9.81, 1.46, 1.77], "Al4": [3.2, 3.42, 0.84], "Al5": [8.44, 3.86, 2.87], "Al6": [8.09, 1.88, 8.45], "Al7": [9.81, 1.36, 4.62], "Al8": [7.35, 6.23, 4.12], "Al9": [9.14, 6.56, 6.67], "Al10": [1.12, 4.91, 5.64], "Al11": [6.88, 1.6, 2.47], "Al12": [9.56, 4.02, 7.74], "Al13": [4.34, 8.57, 5.95], "Al14": [4.89, 1.39, 5.29], "Al15": [9.99, 6.61, 9.59], "Al16": [1.63, 2.19, 6.66], "Al17": [5.8, 3.65, 0.7], "Al18": [0.41, 9.26, 9.66], "Al19": [5.21, 4.76, 3.37], "Al20": [2.48, 5.48, 3.13], "Al21": [4.63, 5.59, 9.39], "Al22": [2.87, 0.14, 8.32], "Al23": [5.43, 0.89, 10.17], "Al24": [9.54, 8.55, 4.09], "Al25": [2.09, 7.3, 8.08], "Al26": [6.61, 6.91, 7.16], "Al27": [8.11, 9.04, 8.88], "Al28": [4.19, 0.54, 2.51], "Al29": [6.11, 6.61, 1.08], "Al30": [0.45, 1.93, 9.69], "Mg31": [7.06, 9.34, 1.25], "Mg32": [1.3, 8.36, 2.09], "Mg33": [10.09, 9.68, 6.64], "Mg34": [7.19, 3.07, 5.45], "Mg35": [5.02, 8.3, 9.54], "Mg36": [2.17, 4.36, 9.06], "Mg37": [2.09, 2.47, 3.36], "Mg38": [4.05, 5.4, 6.24], "Mg39": [6.93, 9.64, 4.4], "Mg40": [0.44, 4.18, 1.06], "Mg41": [4.25, 7.99, 2.67], "Mg42": [4.82, 2.73, 8.03], "Mg43": [2.34, 0.21, 0.55], "Mg44": [2.3, 10.03, 4.06], "Mg45": [2.82, 6.97, 0.18], "O46": [9.09, 5.72, 8.35], "O47": [3.42, 5.05, -0.1], "O48": [1.19, 6.08, 9.14], "O49": [3.03, 9.58, 2.22], "O50": [10.14, 7.71, 5.7], "O51": [7.15, 3.19, 1.75], "O52": [6.05, 5.21, 0.01], "O53": [2.13, 6.29, 6.5], "O54": [0.07, 0.75, 0.32], "O55": [0.87, 3.11, 7.97], "O56": [8.77, 2.72, 4.21], "O57": [1.8, 3.33, 5.32], "O58": [7.84, 7.93, 4.11], "O59": [1.18, 5.92, 4.21], "O60": [5.37, 2.8, 6.18], "O61": [1.35, 0.5, 9.12], "O62": [10.02, 5.01, 6.24], "O63": [6.7, 9.49, 9.87], "O64": [6.29, 1.48, 4.11], "O65": [3.06, 1.74, 1.6], "O66": [0.76, 8.47, 8.05], "O67": [2.63, 6.87, 2.15], "O68": [5.97, 6.66, 8.73], "O69": [1.65, 8.66, 0.1], "O70": [5.64, 9.43, 2.85], "O71": [3.16, 1.57, 7.33], "O72": [8.26, 0.61, 2.05], "O73": [6.42, 1.73, 8.91], "O74": [8.63, 5.62, 2.92], "O75": [0.89, 8.78, 4.16], "O76": [5.43, 9.94, 5.75], "O77": [9.87, 8.18, 2.36], "O78": [3.94, -0.04, 9.73], "O79": [4.83, 7.7, 0.66], "O80": [3.22, 8.86, 7.28], "O81": [6.76, 4.44, 4.1], "O82": [4.64, 3.85, 2.01], "O83": [7.59, 6.01, 5.95], "O84": [9.02, 10.15, 4.85], "O85": [0.5, 1.07, 3.29], "O86": [0.56, 0.92, 6.05], "O87": [10.03, 6.04, 0.49], "O88": [8.81, 0.24, 8.41], "O89": [9.7, 3.21, 1.79], "O90": [2.01, 4.08, 2.23], "O91": [7.96, 8.05, 7.43], "O92": [8.31, 2.92, 7.04], "O93": [5.66, 0.99, 1.31], "O94": [7.58, 7.48, 1.01], "O95": [4.03, 4.53, 8.05], "O96": [3.52, 1.23, 4.17], "O97": [3.22, 8.22, 4.66], "O98": [5.18, 7.06, 6.16], "O99": [3.52, 7.06, 9.07], "O100": [1.53, 3.05, 10.5], "O101": [9.43, 8.31, 9.82], "O102": [4.6, 2.6, 10.32], "O103": [3.79, 5.1, 4.29], "O104": [9.31, 2.89, 9.31], "F105": [5.8, 6.38, 2.85]}}, "gap_in_hse06_ev": 5.07, "gap_in_r2scan_ev": 3.99, "levels": [{"charges": "+1/0", "above_valence_edge_in_hse06_ev": 5.38, "below_conduction_edge_in_hse06_ev": -0.31, "above_valence_edge_in_r2scan_ev": 4.4, "notes_on_hse06": ["Here it lies above the conduction edge, so charge 0 is at best metastable.", "Here the spin changes on the atoms beside the F, and hardly on the F itself."]}, {"charges": "0/−1", "above_valence_edge_in_hse06_ev": 4.09, "below_conduction_edge_in_hse06_ev": 0.98, "above_valence_edge_in_r2scan_ev": 3.33, "notes_on_hse06": ["Here a carrier lies mainly on the film's atoms beyond the defect's first neighbours at charge −1, in a trap that the film has anyway or that the defect made."]}, {"charges": "+1/−1", "above_valence_edge_in_hse06_ev": 4.73, "below_conduction_edge_in_hse06_ev": 0.34, "above_valence_edge_in_r2scan_ev": 3.86, "notes_on_hse06": ["Here a carrier lies mainly on the film's atoms beyond the defect's first neighbours at charge −1, in a trap that the film has anyway or that the defect made."]}], "states_in_hse06": [{"charge": "+1", "unpaired_electrons": 0, "lowest_of_the_charges_tried_at_fermi_levels": "below 4.73 eV", "formation_energy_in_hse06_ev": -3.23, "formation_energy_in_r2scan_ev": -2.25, "correction_included_in_hse06_ev": 0.2, "bonds_of_the_added_F": "Al at 1.81, Mg at 2.11, Al at 2.13 Å", "unpaired_electrons_tried_in_either_method": [0], "starts": {"HSE06": 1, "r²SCAN": 9}, "largest_force_ev_per_angstrom": 0.026, "relaxed_positions_of_atoms_that_moved_over_0.15_angstrom": {"Al8": [7.46, 6.19, 4.25], "Al13": [4.42, 8.64, 6.08], "Al21": [4.47, 5.48, 9.35], "Al22": [2.89, 0.29, 8.44], "Al25": [1.92, 7.06, 8.12], "Al29": [6.37, 6.83, -0.06], "Mg35": [4.69, 8.45, 9.32], "Mg41": [4.4, 7.98, 2.33], "O48": [1.06, 5.94, 9.19], "O52": [6.05, 5.13, -0.28], "O61": [1.25, 0.48, 9.01], "O68": [5.97, 6.81, 8.85], "O78": [3.81, 0.12, 9.96], "O79": [4.88, 7.61, 0.42], "O80": [3.79, 9.08, 7.62], "O82": [4.66, 4.05, 1.98], "O97": [3.06, 8.35, 5.06], "O99": [3.42, 6.92, 8.98], "F105": [5.7, 6.51, 3.1]}}, {"charge": "0", "unpaired_electrons": 1, "carriers": "on or beside the defect", "formation_energy_in_hse06_ev": 2.15, "formation_energy_in_r2scan_ev": 2.15, "bonds_of_the_added_F": "Al at 1.90, Al at 1.93, Mg at 2.19 Å", "atoms_with_most_spin": [{"atom": "Al29", "spin": 0.35, "from_the_added_atom_angstrom": 2.8, "bonds": "O at 1.71, O at 1.74, O at 1.76 Å"}, {"atom": "Al19", "spin": 0.21, "from_the_added_atom_angstrom": 1.9, "bonds": "O at 1.75, O at 1.75, O at 1.75, F at 1.93 Å"}], "other_minima": [{"uncorrected_energy_over_this_in_hse06_ev": -0.26, "unpaired_electrons": 1, "carriers": "some trapped elsewhere in the film"}], "unpaired_electrons_tried_in_either_method": [1], "starts": {"HSE06": 2, "r²SCAN": 16}, "largest_force_ev_per_angstrom": 0.036, "relaxed_positions_of_atoms_that_moved_over_0.15_angstrom": {"Al8": [7.46, 6.23, 4.25], "Al19": [5.28, 4.87, 3.2], "Al29": [6.18, 6.41, 0.83], "O52": [6.08, 5.04, -0.27], "F105": [5.75, 6.7, 3.57]}}, {"charge": "−1", "unpaired_electrons": 0, "carriers": "some trapped elsewhere in the film", "lowest_of_the_charges_tried_at_fermi_levels": "above 4.73 eV", "formation_energy_in_hse06_ev": 6.24, "formation_energy_in_r2scan_ev": 5.48, "correction_included_in_hse06_ev": 0.27, "bonds_of_the_added_F": "Al at 1.81, Al at 2.13, Mg at 2.21 Å", "shortest_new_or_shortened_unbridged_contacts_between_the_films_cations": ["Al19–Al29 at 2.61 Å"], "trapped_pairs": [{"what": "a pair of electrons", "mainly_on": [{"atom": "Al29", "share": 0.29, "from_the_added_atom_angstrom": 2.9, "bonds": "O at 1.75, O at 1.80, O at 1.82, Al at 2.61 Å"}, {"atom": "Al19", "share": 0.24, "from_the_added_atom_angstrom": 2.1, "bonds": "O at 1.79, O at 1.80, O at 1.80, F at 2.13, Al at 2.61 Å"}]}], "unpaired_electrons_tried_in_either_method": [0, 2], "starts": {"HSE06": 3, "r²SCAN": 17}, "largest_force_ev_per_angstrom": 0.017, "relaxed_positions_of_atoms_that_moved_over_0.15_angstrom": {"Al19": [5.29, 4.92, 3.06], "Al29": [6.07, 6.34, 1.01], "Mg31": [6.67, 9.09, 1.19], "O52": [6.07, 5.06, -0.27], "O82": [4.6, 3.63, 2.03], "O94": [7.51, 7.34, 1.07], "O98": [5.12, 7.07, 6.34], "O103": [3.88, 5.12, 4.16], "F105": [5.75, 6.84, 3.87]}}]}